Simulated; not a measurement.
{"formula": "K2AsBr5", "space_group": "I4mm", "property": "orbital make-up of the electronic states", "method": {"name": "r²SCAN+rVV10, with Löwdin's projections of the states", "program": "our DFT code", "known_error": "In our tests on 61 crystals, our DFT code and VASP agreed within 0.05 eV on a centre and 1 point on a share nine times in ten, but another choice of orbitals often changes a share by 10 to 60% of itself, and typically moves a centre by 0.1 eV, or by 0.3 for an early metal's d and 0.7 for a metal's p."}, "notes": ["Our DFT code projects the states on free atoms' orbitals, made orthogonal by Löwdin's method, and our own script averages over energy, so counts and shares are approximate.", "A shell's centre is the mean energy of the middle 80% of its filled states, over all its element's atoms, and its marks are the means around their 10% and 90% points. Its count includes its share of the bonds, so a formally empty shell has one too.", "Energies are from the valence-band top, and states are counted down to −17 eV. A shell may have gaps between its marks, so its centre is a mean and needn't be a level. Weight in a distant band can pull a mark far out, and the centre too.", "The shares of the highest filled and the lowest empty state are means over any states that are degenerate with them. Those within 0.3 eV can differ, since a flatter band nearby can outweigh that state.", "The rest of the states lies in shells that aren't named, such as most elements' outer s, or in no orbital, as between the atoms. Most metals' empty p shells aren't projected on, so their neighbours' counts and shares take in part of that weight.", "These states are calculated without spin–orbit coupling, which would split Br 4p.", "The remaining notes are on the crystal's structure and ground state.", "The gap of a halide in r²SCAN+rVV10 is typically 25 to 35% too narrow, by our tests."], "values": {"filled_shells": {"K 3p": {"electrons_per_atom": 6.0, "centre_eV": -12.64, "lower_mark_eV": -12.7, "upper_mark_eV": -12.6}, "As 4s": {"electrons_per_atom": 1.9, "centre_eV": -9.59, "lower_mark_eV": -15.2, "upper_mark_eV": -1.1}, "As 4p": {"electrons_per_atom": 2.5, "centre_eV": null, "lower_mark_eV": null, "upper_mark_eV": -2.4}, "Br 4p": {"electrons_per_atom": 5.4, "centre_eV": -1.66, "lower_mark_eV": -3.8, "upper_mark_eV": -0.5}}, "shares_within_0.3_eV_of_the_valence_band_top_percent": {"Br 4p": 82, "As 4s": 12, "As 4p": 4, "the rest": 1}, "shares_within_0.3_eV_of_the_conduction_band_bottom_percent": {"As 4p": 55, "Br 4p": 30, "As 4s": 2, "the rest": 13}, "shares_of_the_highest_filled_state_percent": {"Br 4p": 82, "As 4s": 14, "As 4p": 4, "the rest": 1}, "shares_of_the_lowest_empty_state_percent": {"As 4p": 57, "Br 4p": 28, "As 4s": 1, "the rest": 14}}, "structure": {"cell": {"a": 7.727, "c": 8.963}, "sites": [["K", "4b", 0, 0.5, 0], ["As", "2a", 0, 0, 0.2444], ["Br", "2a", 0, 0, 0.9842], ["Br", "8c", 0.2425, 0.2425, 0.2503]], "relaxed_in": "r²SCAN+rVV10", "starting_structure": "a calculated one from the Alexandria database"}, "ground_state": {"method": "r²SCAN+rVV10", "program": "our DFT code", "energy_above_hull_meV_per_atom": 35, "magnetic_order": "none"}, "notes_on_the_results": {"notes": ["Part of As 4p lies far down, among the s bands, which pull its lower mark down to −12.0 eV, and can pull its centre too, which comes out at −4.41 eV, so neither is given as a value.", "The highest energy at which K 3p holds most of the states is −12.55 eV, and the next band begins 2.50 eV above that."]}, "run_times": {"this_property": ["Our DFT code, r²SCAN+rVV10 single point with density of states (8 atoms, 5×5×5 k-mesh, 10×10×10 k-mesh for the density of states): 20 s on 16 vCPUs (Intel Xeon)."]}}